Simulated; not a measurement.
{"formula": "BaAs", "space_group": "P-62m", "property": "large polarons", "method": {"name": "r²SCAN+rVV10, by Fröhlich's model and Feynman's solution of it, from the band masses, the Born charges and the vibrations at Γ, with the response to a field in r²SCAN", "program": "dft", "known_error": "In our tests on six simple semiconductors and halides, the electrons' coupling lay within 20% of the value that follows from measurements in five (listed by Devreese, arXiv:cond-mat/0004497) and was half of it in CuCl (whose measured phonon we took from memory), and holes, edges of d or f bands and compounds of Pb, Bi or Po weren't tested."}, "notes": ["Spin–orbit coupling is left out. Where an edge is made of the levels of As, other than s levels, it can change that carrier's mass severalfold, and the other values change with the mass.", "Masses are in electron masses, at the polar phonons' energy from each band edge, and α is the Fröhlich coupling. The model leaves out short-range forces, which can trap a carrier whatever its α."], "caution": "Some of these results are doubtful; see the notes after them.", "structure": {"cell": {"a": 8.707, "c": 6.535}, "sites": [["Ba", "3f", 0.3066, 0, 0], ["Ba", "3g", 0.6424, 0, 0.5], ["As", "2e", 0, 0, 0.3108], ["As", "4h", "1/3", "2/3", 0.1951]], "relaxed_in": "r²SCAN+rVV10", "starting_structure": "a calculated one, made by putting other elements into a structure from the Materials Project or the Crystallography Open Database and relaxing it with the learned potential PET-OMat"}, "values": {"electron_frohlich_coupling": 0.961, "electron_polaron_binding_meV": 18, "electron_polaron_mass_m_e": 0.35, "hole_frohlich_coupling": 1.47, "hole_polaron_binding_meV": 28, "hole_polaron_mass_m_e": 1.1, "mean_longitudinal_polar_phonon_meV": 19}, "ground_state": {"method": "r²SCAN+rVV10", "program": "dft", "energy_above_hull_meV_per_atom": 1, "magnetic_order": "none"}, "notes_on_the_results": {"notes": ["ε∞ is 7.30 and ε₀ is 12.9, and 1/ε∞ − 1/ε₀, as a mean over directions, is 0.0587. The longitudinal polar modes that screen most lie between 14 and 21 meV.", "Electrons, at A: the conductivity mass is 0.28, and α uses ⟨√m⟩² = 0.37. Summed over the polar modes, α is 0.96, and with a mean phonon of 19 meV the length √(ħ/2mω) is 23.4 Å. The polaron is bound by 18.5 meV, and its mass is 0.35. With the band's anisotropy, the coupling is taken to add to the polaron's mass as α = 1.29 would in a round band. By direction and band, the masses run from about 0.12 to 0.82 or more, so one mass stands for them only roughly.", "Holes, at Γ: the conductivity mass is 0.83, and α uses ⟨√m⟩² = 0.85, over 2 bands. Summed over the polar modes, α is 1.47, and with a mean phonon of 19 meV the length √(ħ/2mω) is 15.4 Å. The polaron is bound by 28.2 meV, and its mass is 1.1. With the band's anisotropy, the coupling is taken to add to the polaron's mass as α = 1.67 would in a round band. By direction and band, the masses run from about 0.47 to 2.0 or more, so one mass stands for them only roughly. Another valley at A, 0.09 eV further from the gap, is left out.", "With so narrow a calculated gap, ε∞ and a light band's mass can be far off, and the polarons' values with them.", "The remaining notes are on the crystal's structure and ground state.", "At its size, the gap in r²SCAN+rVV10 is typically 20 to 40% too narrow, by our tests, and can be under half the real one."]}, "run_times": {"this_property": ["r²SCAN+rVV10 finite-difference Γ-point phonons with their ground state (12 atoms, 150 k-points): 2.2 min on 16 vCPUs (AMD EPYC).", "r²SCAN DFPT permittivity and Born charges with their ground state (12 atoms, 150 k-points, further k-points of its own for the field's response): 77 s on 16 vCPUs (AMD EPYC).", "r²SCAN+rVV10 single point with band energies, 2 runs (12 atoms, 80 k-points, bands at 42 k-points): 11 to 12 s each on 16 vCPUs (AMD EPYC).", "r²SCAN+rVV10 single point with band energies, 2 runs (12 atoms, 80 k-points, bands at 3 k-points): 14 to 15 s each on 4 vCPUs (AMD EPYC).", "Together these used 64 vCPU-minutes."]}}